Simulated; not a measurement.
{"formula": "Pt(NH3)4Cl2·4NH3", "space_group": "P2_1/c", "property": "spin–orbit splittings at the band edges", "method": {"name": "r²SCAN with spin–orbit coupling", "program": "dft", "known_error": "In our tests on 11 semiconductors with no atom heavier than tellurium, r²SCAN's split-off energies were typically 5% under the measured ones (in Carrier and Wei, arXiv:cond-mat/0403409), while its gaps are usually too narrow, and its spin splittings have had only one test against measurement (Sakano et al., arXiv:1205.3005)."}, "notes": ["The bands, and so the gap, were made self-consistent with spin–orbit coupling, with no atom moved.", "The crystal has an inversion, which with time reversal keeps every level twofold, so no band's spins are split.", "The remaining notes are on the crystal's structure and ground state.", "In a crystal of molecules, the gap in r²SCAN+rVV10 was typically 35 to 45% narrower than by G₀W₀ in our tests.", "With spin–orbit coupling a gap in r²SCAN+rVV10 is usually too narrow, so it needn't be nearer the real one than the gap without."], "structure": {"cell": {"a": 7.603, "b": 10.029, "c": 10.464, "beta": 126.28}, "sites": [["Pt", "2a", 0, 0, 0], ["N", "4e", 0.0952, 0.1642, 0.9378], ["N", "4e", 0.1845, 0.5768, 0.9597], ["N", "4e", 0.2639, 0.0189, 0.2321], ["N", "4e", 0.2889, 0.678, 0.3072], ["H", "4e", 0.0365, 0.7192, 0.6534], ["H", "4e", 0.027, 0.6085, 0.8987], ["H", "4e", 0.1856, 0.2275, 0.0323], ["H", "4e", 0.1898, 0.1395, 0.9016], ["H", "4e", 0.205, 0.5035, 0.0347], ["H", "4e", 0.2372, 0.5185, 0.812], ["H", "4e", 0.2791, 0.6546, 0.0287], ["H", "4e", 0.2885, 0.5804, 0.2805], ["H", "4e", 0.3087, 0.1167, 0.2612], ["H", "4e", 0.3483, 0.678, 0.4236], ["H", "4e", 0.3922, 0.5316, 0.7474], ["H", "4e", 0.4044, 0.7232, 0.3018], ["Cl", "4e", 0.3733, 0.1588, 0.7733]], "relaxed_in": "r²SCAN+rVV10", "starting_structure": "a measured one from the Crystallography Open Database"}, "values": {"r²SCAN_gap_without_the_coupling_eV": 4.49, "r²SCAN_gap_with_the_coupling_eV": 4.14, "valence_top_at": "Γ", "conduction_bottom_at": "Γ", "valence_spin_splitting_meV": 0, "valence_spin_splitting_coefficient_α_eV_Å": 0, "conduction_spin_splitting_meV": 0, "conduction_spin_splitting_coefficient_α_eV_Å": 0}, "ground_state": {"method": "r²SCAN+rVV10", "program": "dft", "energy_above_hull_meV_per_atom": 0, "magnetic_order": "none"}, "notes_on_the_results": {"notes": ["Without the coupling, neither edge is a threefold level that lies clear of the other bands, so no split-off energy is given."]}, "run_times": {"this_property": ["r²SCAN single point, 2 runs (70 atoms): 8 s (16 k-points) and 8 s (60 k-points) on 16 vCPUs.", "r²SCAN single point with band energies, 2 runs (70 atoms, 16 k-points): 13 s (bands at 11 k-points) and 28 s (bands at 68 k-points) on 16 vCPUs (Intel Xeon).", "r²SCAN+SOC single point with band energies (70 atoms, 16 k-points, with a search for the band edges over many further k-points): 18 s on 16 vCPUs (AMD EPYC).", "Together these used 20 vCPU-minutes."]}}